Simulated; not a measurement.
{"material": "amorphous Si₆₈H₁₄O₁₀N₈ at 2.371 g/cm³", "nominal_atomic_percent": {"H": 14.0, "N": 8.0, "O": 10.0, "Si": 68.0}, "how_its_cells_were_made": "Learned potentials (NEPs) cooled 6 melts of about 110 atoms (starting temperature 2600 to 3400 K) at 5.7 to 480 K/ps, at the stated density. Of several coolings of each, the amorphous one of lowest energy was annealed by the learned potential PET-MAD. The amorphous ones were 5 from NEP89 and 1 from the NEP fitted to PBEsol. VASP, in r²SCAN+rVV10 without spin, then relaxed each glass's atoms at 0 K. Springs hindered gas molecules from forming while it was hot, and O from bonding to C or H. The density is an input. So fast a quench leaves far more dangling bonds than a real film has, and the composition may really crystallise or unmix.", "cell": "Number 3 of 6. One cell's values scatter about the glass's.", "atoms_in_the_cell": {"H": 16, "N": 8, "O": 11, "Si": 75}, "structure": {"method": "A learned potential's quench, last relaxed in r²SCAN+rVV10 by our DFT code.", "cubic_cell_side_angstrom": 11.907, "positions_angstrom": {"H": [[10.46, 2.89, 1.04], [10.58, 0.03, 0.16], [9.22, 7.13, 5.95], [9.38, 4.92, 4.94], [0.14, 4.08, 6.91], [9.28, 10.67, 8.68], [8.71, 3.41, 1.29], [6.64, 0.58, 0.1], [11.52, 1.5, 5.04], [8.17, 3.84, 8.25], [10.8, 5.96, 7.69], [7.66, 0.37, 2.88], [2.0, 0.13, 8.11], [11.86, 11.85, 8.9], [4.68, 4.35, 2.04], [11.58, 3.87, 4.56]], "N": [[11.22, 8.41, 6.91], [11.64, 10.85, 5.53], [8.56, 8.31, 8.08], [0.29, 6.26, 5.55], [9.1, 9.76, 5.65], [1.77, 8.74, 5.69], [5.41, 8.73, 1.95], [4.8, 11.0, 0.81]], "O": [[10.43, 2.64, 8.04], [9.98, 1.89, 10.48], [10.13, 4.43, 10.04], [8.22, 1.34, 8.61], [7.41, 2.48, 10.8], [0.43, 3.05, 9.67], [9.94, 2.57, 3.53], [9.33, 0.29, 4.57], [8.81, 2.33, 6.06], [9.9, 0.19, 7.07], [8.32, 11.81, 10.89]], "Si": [[10.75, 6.38, 2.3], [6.9, 11.22, 3.62], [1.18, 3.02, 2.17], [9.02, 5.62, 3.67], [10.27, 9.85, 2.36], [0.32, 7.03, 10.31], [1.53, 0.02, 1.19], [7.33, 6.12, 0.66], [1.82, 10.03, 11.84], [0.62, 10.52, 8.81], [6.18, 10.66, 7.73], [10.11, 6.07, 10.17], [2.24, 0.2, 3.57], [8.45, 9.49, 4.01], [6.14, 7.2, 2.28], [5.86, 3.01, 10.5], [3.29, 6.79, 0.36], [2.76, 10.35, 9.71], [5.93, 0.05, 5.72], [7.86, 10.21, 11.15], [1.15, 7.46, 4.63], [4.34, 5.79, 2.17], [2.21, 0.81, 6.81], [11.11, 11.89, 1.56], [3.33, 2.77, 7.19], [9.98, 11.23, 5.71], [11.77, 9.29, 10.74], [4.3, 5.42, 6.25], [6.8, 2.99, 3.71], [4.69, 8.0, 10.81], [2.19, 8.49, 1.61], [6.5, 6.63, 10.45], [5.53, 7.27, 5.56], [2.19, 2.11, 0.27], [5.57, 2.17, 6.68], [1.41, 5.58, 11.72], [0.83, 5.24, 2.02], [2.88, 2.43, 3.6], [5.49, 4.91, 9.28], [3.47, 9.17, 5.37], [8.46, 1.37, 10.23], [9.51, 6.83, 0.38], [3.64, 11.49, 5.41], [2.51, 5.94, 3.52], [10.74, 3.02, 9.58], [0.48, 9.64, 6.56], [5.24, 0.33, 11.62], [7.85, 4.32, 2.08], [1.85, 6.63, 8.56], [9.51, 8.39, 6.64], [5.0, 8.75, 7.2], [0.53, 4.54, 5.56], [8.08, 9.81, 8.83], [4.5, 2.4, 0.41], [11.89, 6.81, 7.14], [9.75, 9.14, 0.16], [9.32, 1.64, 7.44], [1.78, 3.6, 10.44], [4.01, 9.28, 2.94], [8.26, 6.78, 8.86], [7.47, 7.35, 4.13], [3.45, 8.3, 8.86], [0.08, 8.31, 2.76], [0.62, 0.42, 5.18], [5.64, 9.55, 0.4], [4.86, 11.41, 2.52], [2.74, 4.17, 5.07], [10.93, 2.17, 2.26], [7.29, 4.92, 7.72], [4.79, 1.83, 8.82], [4.93, 1.91, 2.65], [4.77, 11.53, 9.42], [3.17, 4.59, 8.74], [6.23, 4.18, 5.74], [8.8, 1.87, 4.48]]}}, "density": {"method": "It's an input.", "g_per_cm3": 2.37}, "pressure": {"method": "The static pressure at that density, in r²SCAN+rVV10 by our DFT code.", "known_error": "It was within 1.5 GPa of VASP's in 19 films. It depends on the quench, and isn't a prediction of a deposited film's stress.", "gpa": 2.7}, "thermal_conductivity": {"method": "Calculated by the harmonic theory of Allen and Feldman, in r²SCAN+rVV10 without spin, by our plane-wave PAW DFT code. That relaxed the cell's atoms again at its volume, to 0.003 eV/Å, and found its force constants by perturbation theory, at 500 eV and the k-point (¼, ¼, ¼). They were interpolated to 4×4×4 wavevectors, with the long-ranged forces of the Born charges. A mode's diffusivity sums its couplings to the others by the heat flux, and we gave that sum's delta function a Gaussian's standard deviation of 1.2 meV, which is four spacings of the lower half of the modes. The modes have Bose–Einstein statistics, and the structure is frozen at every temperature. Anharmonicity, the long free paths of sound waves, any electrons' heat and a film's interfaces are left out.", "known_error": "It failed its check, and can read far too low. For 17 films of silicon nitride, silicon and carbon at room temperature, it gave a median 0.7 of the measured value, and 0.4 to 1.0 for eight in ten. It told them apart no better than one constant does. Hydrogenated silicon came out at a third of the measured value, and a bulk diamond-like carbon at under a tenth. Three carbon films read 0.8 to 1.5 at room temperature, and 0.4 to 0.9 at 100 K.", "cautions": ["Some of these results are doubtful; see the notes after them."], "at_300_k_w_per_m_k": 0.646, "along_x_y_and_z_at_300_k_w_per_m_k": [0.64, 0.627, 0.672], "by_temperature_w_per_m_k": {"100 K": 0.379, "150 K": 0.501, "200 K": 0.573, "250 K": 0.618, "300 K": 0.646, "400 K": 0.679, "500 K": 0.696, "600 K": 0.706}, "notes_on_the_results": {"cautions": ["In this cell, halving or doubling the Gaussian changes the value at 100 K by 10%."]}}, "dielectric_response": {"method": "Perturbation theory in r²SCAN+rVV10 by our DFT code, on a shifted 2×2×2 mesh, with the ions' part from the harmonic modes at Γ. One soft mode can dominate that part in a cell.", "known_error": "These weren't checked against measurements, and defect levels in a quenched cell's gap can inflate them. In 16 cells the electronic constant was a median 7% above that of a method in VASP, and the static one 11%.", "electronic_dielectric_constant": 12.4, "static_dielectric_constant": 14.7, "mean_born_charges_e": {"H": -0.53, "N": -3.26, "O": -2.39, "Si": 0.81}}, "run_times": ["r²SCAN+rVV10 relaxation, perturbation theory with a field and Allen–Feldman sums in our DFT code (110 atoms): 1,013 s on 16 vCPUs (AMD EPYC)."]}